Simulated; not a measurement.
{"formula": "C6H8N2O2", "space_group": "P-1", "property": "effective masses", "method": {"name": "r²SCAN+rVV10 without spin–orbit coupling or phonons, as the bare bands' conductivity masses, averaged over each edge's carriers at 300 K", "program": "The DFT code and BoltzTraP2 26.3.1"}, "notes": ["A carrier's mass is the harmonic mean over directions.", "The distance to the next band is the least at one k-point, among the states within 0.1 eV of the edge.", "Coordinates of k are in the reciprocal axes of the conventional cell.", "The remaining notes are on the crystal's structure and ground state.", "In a crystal of molecules, the gap in r²SCAN+rVV10 was typically 35 to 45% narrower than by G₀W₀ in our tests."], "values": {"electron_mass_mₑ": 5.4, "electron_masses_by_direction_mₑ": {"at 2° from a": 2.1, "at 4° from the normal to the ac plane": 21, "at 7° from c": 44}, "electron_density_of_states_mass_mₑ": 7.9, "effective_density_of_conduction_states_at_300_K_per_cm3": 5.6e+20, "conduction_bottom_at": "near k = (0.04, −0.33, 0.33)", "distance_to_the_next_conduction_band_eV": 0.03, "hole_mass_mₑ": 4.3, "hole_masses_by_direction_mₑ": {"at 7° from [01−1]": 2.7, "at 23° from the normal to the ac plane": 3.8, "at 2° from a": 18}, "hole_density_of_states_mass_mₑ": 5.2, "effective_density_of_valence_states_at_300_K_per_cm3": 3e+20, "valence_top_at": "zone-boundary point k = (0.5, −0.5, 0)", "distance_to_the_next_valence_band_eV": 0.07}, "structure": {"cell": {"a": 3.788, "b": 5.698, "c": 14.15, "alpha": 100.56, "beta": 96.58, "gamma": 90.84}, "sites": [["C", "2i", 0.0206, 0.2163, 0.224], ["C", "2i", 0.1367, 0.5085, 0.3819], ["C", "2i", 0.1744, 0.4439, 0.2763], ["C", "2i", 0.2366, 0.3065, 0.0771], ["C", "2i", 0.255, 0.7636, 0.4284], ["C", "2i", 0.3415, 0.5853, 0.2268], ["H", "2i", 0.048, 0.9934, 0.9144], ["H", "2i", 0.1416, 0.5254, 0.6093], ["H", "2i", 0.1125, 0.892, 0.391], ["H", "2i", 0.2057, 0.8011, 0.504], ["H", "2i", 0.2837, 0.3807, 0.4194], ["H", "2i", 0.4625, 0.7591, 0.2591], ["H", "2i", 0.5027, 0.6241, 0.0931], ["H", "2i", 0.4615, 0.2035, 0.5733], ["O", "2i", 0.1475, 0.9271, 0.7416], ["O", "2i", 0.2645, 0.2469, 0.9891], ["N", "2i", 0.0672, 0.164, 0.126], ["N", "2i", 0.3729, 0.5175, 0.1302]], "relaxed_in": "r²SCAN+rVV10", "starting_structure": "a measured one from the Crystallography Open Database"}, "ground_state": {"method": "r²SCAN+rVV10", "program": "dft", "energy_above_hull_meV_per_atom": 115, "magnetic_order": "none"}, "notes_on_the_results": {"notes": ["The remaining notes are on the crystal's structure and ground state.", "Its volume ends 6% smaller than in the measured structure from which it began. The calculation leaves out thermal and zero-point expansion."], "on_the_method": {"known_error": "We have no test on crystals of molecules or on bands as narrow as its electrons' and holes', whose masses depend strongly on the functional, and whose real carriers often hop as small polarons."}}, "run_times": {"this_property": ["r²SCAN+rVV10 single point with band energies, 5 runs (36 atoms, 36 k-points): from 5 s (bands at 1 k-point) to 31 s (bands at 320 k-points) on 16 vCPUs, summing to 64 s.", "BoltzTraP2, band interpolation and Boltzmann transport (36 atoms, 4 bands, 371 irreducible k-points): 3 s on 4 vCPUs (AMD EPYC).", "Together these used 17 vCPU-minutes."]}}